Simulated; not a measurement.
{"formula": "BiTeCl", "space_group": "P6_3mc", "property": "piezoelectric response", "method": {"name": "r²SCAN+rVV10, from the Berry phases and stresses of strained cells, the Born charges and the vibrations at Γ, at 0 K, with the response to a field in r²SCAN", "program": "dft", "known_error": "In our tests of r²SCAN on three crystals like wurtzite, d₃₃ was 2 to 20% from the measured one, and a soft crystal's coefficients, or those whose electrons' and atoms' parts largely cancel, can be much further off."}, "notes": ["The coefficients are the independent ones of one domain, in Voigt's notation, with x along a and y in the plane of a and b. e is for a held strain, and d for a free crystal. Both change sign in the inverted crystal.", "The remaining notes are on the crystal's structure and ground state.", "Without spin–orbit coupling, the gap in r²SCAN+rVV10 of a compound of Pb, Bi or Po can be far wider than the real one, as it is in PbTe and Bi₂Te₃.", "With spin–orbit coupling a gap in r²SCAN+rVV10 is usually too narrow, so it needn't be nearer the real one than the gap without."], "caution": "Some of these results are doubtful; see the notes after them.", "structure": {"cell": {"a": 4.257, "c": 12.628}, "sites": [["Bi", "2b", "1/3", "2/3", 0], ["Te", "2b", "1/3", "2/3", 0.3619], ["Cl", "2a", 0, 0, 0.1324]], "relaxed_in": "r²SCAN+rVV10", "starting_structure": "a calculated one from the Materials Project"}, "values": {"largest_longitudinal_e_C_per_m2": 0.32, "largest_longitudinal_d_pC_per_N": 9.1, "largest_shear_d_pC_per_N": 14.4, "size_of_hydrostatic_d_pC_per_N": 13.5, "largest_longitudinal_g_mV_m_per_N": 117, "largest_thickness_coupling_k2_percent": 4.5, "largest_shear_thickness_coupling_k2_percent": 0.7, "largest_clamped_film_e31f_C_per_m2": 0.15, "largest_harvesting_figure_GPa": 0.34, "e_C_per_m2": {"e15": 0.15, "e31": 0.31, "e33": 0.28}, "d_pC_per_N": {"d15": 14.4, "d31": 2.7, "d33": 8.2}, "elastic_constants_GPa": {"C11": 54.5, "C12": 19.2, "C13": 14.2, "C33": 24.9, "C44": 10.3}}, "ground_state": {"method": "r²SCAN+rVV10", "program": "dft", "energy_above_hull_meV_per_atom": 0, "magnetic_order": "none"}, "notes_on_the_results": {"notes": ["The longitudinal e is largest in size along any direction 38° from c, at +0.32 C/m². Of that, −0.09 comes from the electrons with the atoms held, and +0.41 from the atoms' shifts, to which the vibration at 153 cm⁻¹ (64% Cl and 35% Te, by kinetic energy) gives +0.40.", "A plate's most nearly longitudinal thickness vibration has a coupling k² of up to 4.5%, with the plate's normal along c. Along it, the static permittivity with the cell held is 7.4, and the stiffness against stretching is 25 GPa. A shear thickness vibration's k² is up to 0.7%, with the normal along any direction normal to c. Its motion is along (x, y, z) = (0.00, 0.00, 1.00) if the normal lies along x, with an e of 0.15 C/m² in size and a stiffness at zero field of 10.3 GPa. The static permittivity along that normal is 32.4.", "In a film that its substrate holds in the plane, the transverse coefficient e₃₁,f, which is the charge on its faces for a stretch in the plane, is up to 0.15 C/m² in size, with the film's normal along c. With that normal, e₃₁,f is +0.15 C/m² for any stretch in the plane. Of the +0.15, +0.02 comes from the electrons with the atoms held, and +0.13 from the atoms' shifts, to which the vibration at 153 cm⁻¹ (64% Cl and 35% Te, by kinetic energy) gives +0.08. The harvesting figure e₃₁,f²/ε is up to 0.34 GPa, with the normal along c, where the film's relative permittivity is 7.8.", "In size, the largest longitudinal d is 9.1 pC/N, along any direction 37° from c. The largest voltage coefficient g of a plate with electrodes on its faces, which is d over the free crystal's permittivity, both along its normal, is 117 mV m/N, along c. The largest shear coefficient of any cut is 14.4 pC/N in size, with the field along any direction normal to c, and the shear in a plane that contains the field. The hydrostatic coefficient, which is the polarisation that an equal pressure on all sides gives, is 13.5 pC/N in size. For a field along the polar axis, in whichever sense gives the larger result, the least of the three principal strain coefficients is 2.7 pC/N, so the crystal swells in every direction.", "The lowest vibration at Γ, at 19 cm⁻¹, is too near zero to tell whether the crystal would distort.", "Spin–orbit coupling more than halves the gap in r²SCAN+rVV10, so these values, which leave it out, may be far off."]}, "run_times": {"this_property": ["r²SCAN+rVV10 finite-difference Γ-point phonons with their ground state (6 atoms, 147 k-points): 20 s on 16 vCPUs (AMD EPYC).", "r²SCAN DFPT permittivity and Born charges with their ground state (6 atoms, 147 k-points, further k-points of its own for the field's response): 1.9 min on 4 vCPUs (AMD EPYC).", "r²SCAN+rVV10 single point with Berry-phase polarisation, 5 runs (6 atoms, 192 k-points): 12 to 24 s each on 4 vCPUs (AMD EPYC), summing to 82 s.", "Together these used 18 vCPU-minutes."]}}